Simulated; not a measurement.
{"formula": "Mn4NiAuN2", "space_group": "P-6m2", "property": "orbital make-up of the electronic states", "method": {"name": "r²SCAN, with Löwdin's projections of the states", "program": "our DFT code", "known_error": "In our tests on 61 crystals, our DFT code and VASP agreed within 0.05 eV on a centre and 1 point on a share nine times in ten, but another choice of orbitals often changes a share by 10 to 60% of itself, and typically moves a centre by 0.1 eV, or by 0.3 for an early metal's d and 0.7 for a metal's p."}, "notes": ["Our DFT code projects the states on free atoms' orbitals, made orthogonal by Löwdin's method, and our own script averages over energy, so counts and shares are approximate.", "A shell's centre is the mean energy of the middle 80% of its filled states, over all its element's atoms, and its marks are the means around their 10% and 90% points. Its count includes its share of the bonds, so a formally empty shell has one too.", "What a shell has below the lowest energy that is counted, as in the 2s bands of N, O and F, is left out, so its count can be short.", "Energies are from the Fermi level, and states are counted down to −12 eV. A shell may have gaps between its marks, so its centre is a mean and needn't be a level. Weight in a distant band can pull a mark far out, and the centre too.", "Densities of states are of both spins, and are converged to about 5%, except beside narrow peaks and in dips. Those at the Fermi level are averaged over about 0.1 eV, so beside a steep edge they take in its tail.", "The rest of the states lies in shells that aren't named, such as most elements' outer s, or in no orbital, as between the atoms. Most metals' empty p shells aren't projected on, so their neighbours' counts and shares take in part of that weight.", "These states are calculated without spin–orbit coupling, which would split Au 5d.", "The remaining notes are on the crystal's structure and ground state.", "r²SCAN can give a metal moments that are too large, or that the real one lacks, and can choose the wrong order.", "r²SCAN's large moments on Mn made several metals' volumes over 5% too large in our tests."], "caution": "The crystal's structure or ground state is in some doubt; see the notes after the results.", "values": {"filled_shells": {"Mn 3d": {"electrons_per_atom": 5.4, "centre_eV": -3.3, "lower_mark_eV": -6.1, "upper_mark_eV": -1.3}, "Ni 3d": {"electrons_per_atom": 8.9, "centre_eV": -1.77, "lower_mark_eV": -3.3, "upper_mark_eV": -0.7}, "Au 5d": {"electrons_per_atom": 9.7, "centre_eV": -5.02, "lower_mark_eV": -6.6, "upper_mark_eV": -2.8}, "N 2p": {"electrons_per_atom": 4.4, "centre_eV": -5.46, "lower_mark_eV": -7.5, "upper_mark_eV": -1.8}}, "states_at_the_fermi_level_per_eV_per_atom": 0.34, "mean_states_per_eV_per_atom_in_ranges_from_the_fermi_level": {"−1.5 to 0 eV": 0.69, "−0.3 to 0 eV": 0.41, "0 to 0.3 eV": 0.32, "0 to 1.5 eV": 0.45}, "shares_at_the_fermi_level_percent": {"Mn 3d": 41, "Ni 3d": 23, "N 2p": 11, "Au 5d": 3, "the rest": 22}, "states_at_the_fermi_level_per_eV_per_atom_of_its_element": {"Mn 3d": 0.29, "Ni 3d": 0.62, "Au 5d": 0.074, "N 2p": 0.16}}, "structure": {"cell": {"a": 2.907, "c": 12.966}, "sites": [["Mn", "2g", 0, 0, 0.3267], ["Mn", "2h", "1/3", "2/3", 0.1462], ["Ni", "1a", 0, 0, 0], ["Au", "1d", "1/3", "2/3", 0.5], ["N", "2i", "2/3", "1/3", 0.2397]], "relaxed_in": "r²SCAN", "starting_structure": "a calculated one from the Open Quantum Materials Database"}, "ground_state": {"method": "r²SCAN", "program": "our DFT code", "energy_above_hull_meV_per_atom": 97, "magnetic_order": "antiferromagnetic"}, "notes_on_the_results": {"notes": ["Within 1.5 eV of the Fermi level the density of states, per eV and atom and averaged over about 0.1 eV, is highest (1.26) at the lower end of that range. Within 1.5 eV of the Fermi level it is lowest (0.30) at +0.15 eV.", "The remaining notes are on the crystal's structure and ground state.", "In its magnetic order, a distortion shifts atoms by up to 0.06 Å, which is averaged out in the structure that is given."]}, "run_times": {"this_property": ["Our DFT code, r²SCAN single point with density of states (16 atoms, 252 k-points, 1,430-point k-mesh for the density of states, spin-polarised): 3.4 min on 16 vCPUs (Intel Xeon)."]}}